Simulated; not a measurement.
{"material": "amorphous SiO₂/largely crystalline HfO₂ with an oxide layer of 50% Sr and 50% Zr", "family": "dipole layers between amorphous silica and largely crystalline hafnia", "design": {"dopant": "Zr", "codopant": "Sr", "share": 50}, "added_cations_1e14_per_cm2": {"Sr": 3.63, "Zr": 3.63}, "method": "Learned potentials made this structure. NEP89 quenched the two films, and PET-MAD relaxed them, and then, with every mass set to 25 u, melted the middle of the stack at 5000 K, held it at 3200 K for 4.5 ps, cooled it to 1400 K in 9 ps and then to 100 K, and relaxed it. r²SCAN at 500 eV (PAW, Γ point, dipole correction) then relaxed it for up to 12 steps, towards 0.12 eV/Å. Atoms tagged 0 stayed where the potentials put them, and those tagged 2 moved as one body. The undoped stacks' and crystalline oxides' values were calculated beforehand in the DFT code, with the same PAW files. A threshold shift is the vacuum step of a blank, which is the same stack with a layer of HfO₂, less this stack's.", "check_against_measurements": "This method missed its check: for six elements, differences between mean shifts were 0.32 V off, where 0.25 was allowed and predicting no change gives 0.44. That supports a large change's direction, and not its size. The other quantities are unchecked. Measured with Sr alone, in other stacks: the most negative of five caps of unknown dose (Kirsch et al., Applied Physics Letters, 2008), whose shifts were 0.25 to 0.6 V in size (Sivasubramani et al., VLSI Symposium 2007). No measured shift was compared for Zr.", "limits": "There is no silicon channel, gate metal or fixed charge, and the layer was put at the interface by hand. The potentials have no explicit long-range electrostatics. PET-MAD's energies favour large dipoles more than r²SCAN's do, so it probably exaggerates differences between layers. The slab's free faces can set its gap. The melt's height is fixed by an assumed volume for each oxide, which the added thickness mostly repeats.", "note": "This is one small glass. Its step scatters from glass to glass by 0.6 to 1.2 V, depending on the layer, so only the mean of many is a prediction. A state's shares are as the DFT code divides it among the atoms, and another division would give other shares.", "zero_of_the_shifts": "The blank only adds HfO₂ to HfO₂, which should shift nothing, yet its vacuum step lies 0.26 ± 0.05 V from that of the stack with no layer, for an unknown cause. So the zero of these shifts is unsure by about that much, and those from the blank were mostly more negative than the measured ones.", "threshold_shift_of_all_cells_V": {"mean": -0.602, "standard_error": 0.078, "cells": 128, "mean_from_the_stack_with_no_layer": -0.338}, "r2SCAN": {"vacuum_step_hafnia_less_silica_eV": -0.77, "slab_gap_eV": 4.341, "highest_filled_state_shares": {"Si": 0.0, "O": 0.95, "Hf": 0.05, "Zr": 0.0, "Sr": 0.0}, "lowest_empty_state_shares": {"Si": 0.0, "O": 0.4, "Hf": 0.21, "Zr": 0.38, "Sr": 0.01}, "threshold_shift_V": -0.757, "largest_force_left_eV_per_angstrom": 1.272, "dopants": {"Sr": {"effective_coordination_number": 5.93, "oxygen_bond_angstrom": 2.558, "share_of_its_oxygens_on_Si": 0.5, "share_of_its_oxygens_on_Hf": 0.55}, "Zr": {"effective_coordination_number": 4.69, "oxygen_bond_angstrom": 2.054, "share_of_its_oxygens_on_Si": 0.32, "share_of_its_oxygens_on_Hf": 0.68}}, "Si_O_Si_bridges": 42, "oxygens_on_one_Si": 12, "O_O_bonds": 0}, "structure_from_the_learned_potentials": {"cell_angstrom": [10.5, 10.5, 29.0], "elements": "Si Si O O Si O Si O Si Si O O O O O O Si O O Si O O Si O O O O O Si O O O O Si O O Si Si O O Si O Si Si O O Si Si O O O O O O Si O O O O O O O Si O O Si O Si Si O O Si O O O Hf Hf O Hf Hf O Hf Hf O O O O O O Hf O O O O O O O O O Hf Hf O O O Hf Hf O O O Hf O O O O Hf O Hf O O Hf Hf O Hf Hf Hf Hf O O O O O Hf O Hf O O O O O Hf O O O Hf O O Zr O O O O O Sr Sr Zr Zr O O Zr O O Sr Sr O", "tags": "10101111000111100010000110110000000110011110001110101001110001100001000111221222111212212211122122212112111212222121112212112121112222112121112211111111111111111111", "positions_angstrom": [[9.905, 4.958, 10.919], [3.743, 7.962, 6.161], [10.39, 5.538, 12.318], [6.683, 7.696, 8.056], [7.509, 4.591, 12.454], [1.251, 7.876, 9.48], [4.383, 0.596, 12.189], [2.718, 5.634, 9.22], [7.82, 4.75, 7.214], [2.595, 2.684, 7.491], [5.491, 1.182, 6.328], [1.734, 1.879, 13.442], [3.083, 5.381, 15.693], [5.042, 0.139, 13.566], [7.029, 9.715, 9.559], [7.615, 5.301, 8.733], [2.109, 6.927, 8.471], [10.08, 1.79, 8.327], [6.158, 6.725, 10.524], [6.416, 6.373, 8.941], [4.412, 10.348, 8.29], [3.906, 3.559, 7.81], [4.159, 0.345, 6.753], [7.29, 8.622, 11.983], [5.262, 7.362, 13.137], [9.396, 4.462, 7.051], [4.314, 2.2, 12.166], [5.085, 0.123, 10.829], [6.806, 7.455, 6.445], [1.114, 6.364, 7.339], [6.284, 1.548, 8.824], [2.072, 2.208, 8.927], [2.573, 7.153, 5.309], [4.028, 4.717, 8.931], [5.128, 5.672, 8.278], [0.182, 3.71, 10.155], [10.111, 7.754, 9.497], [6.64, 1.864, 7.259], [7.368, 5.939, 6.189], [1.038, 7.277, 14.844], [1.42, 0.734, 12.271], [8.376, 4.34, 11.141], [8.015, 9.64, 10.871], [9.496, 8.738, 6.517], [3.752, 9.564, 5.861], [1.523, 3.654, 6.817], [4.47, 3.779, 11.916], [0.574, 2.243, 9.585], [4.387, 4.083, 10.348], [0.493, 5.216, 5.121], [4.671, 8.474, 15.717], [6.892, 3.44, 6.982], [8.294, 0.474, 11.636], [9.544, 8.254, 8.078], [1.056, 6.641, 5.747], [9.806, 6.216, 9.855], [9.409, 8.745, 10.593], [0.73, 1.249, 10.903], [3.296, 7.754, 7.726], [2.926, 1.389, 6.6], [8.011, 1.134, 6.861], [0.628, 10.158, 13.213], [4.387, 4.665, 16.418], [10.473, 7.84, 5.564], [5.292, 7.533, 5.829], [9.605, 1.288, 6.833], [10.063, 10.273, 6.451], [5.682, 0.136, 9.345], [0.107, 3.94, 6.113], [7.954, 8.522, 5.974], [10.096, 2.412, 5.725], [6.453, 7.248, 12.041], [3.432, 2.459, 19.425], [8.27, 0.036, 18.558], [1.881, 4.012, 22.062], [8.601, 0.511, 23.444], [7.359, 1.822, 17.883], [4.6, 7.517, 21.868], [3.354, 0.513, 23.453], [6.015, 2.263, 22.343], [0.758, 3.875, 18.074], [8.411, 9.334, 16.768], [9.417, 3.793, 15.116], [9.852, 4.015, 21.857], [0.449, 0.674, 18.023], [9.851, 0.514, 21.861], [4.65, 2.266, 23.82], [5.525, 1.025, 18.036], [4.6, 0.517, 21.865], [0.768, 5.763, 22.343], [6.925, 7.344, 17.561], [8.203, 8.159, 19.904], [0.676, 2.212, 20.168], [9.849, 7.514, 21.858], [1.88, 7.515, 22.063], [9.936, 8.304, 17.814], [9.898, 2.266, 23.817], [7.458, 9.264, 23.867], [7.458, 5.759, 23.872], [4.531, 0.618, 19.681], [6.015, 9.263, 22.345], [4.047, 4.631, 17.982], [8.807, 5.538, 18.982], [2.208, 2.264, 23.879], [9.992, 7.456, 19.671], [9.808, 0.605, 19.714], [5.826, 5.438, 16.069], [2.209, 9.264, 23.878], [0.436, 9.273, 20.105], [3.353, 7.513, 23.455], [7.13, 0.513, 22.052], [4.6, 4.021, 21.868], [1.88, 0.513, 22.065], [9.31, 5.64, 16.158], [0.767, 2.263, 22.347], [5.853, 2.197, 20.284], [6.434, 7.628, 19.517], [0.535, 5.771, 20.255], [9.899, 9.26, 23.818], [8.604, 7.51, 23.444], [10.055, 4.035, 19.679], [7.457, 2.261, 23.866], [1.823, 2.192, 18.233], [0.763, 0.657, 15.078], [0.766, 9.262, 22.346], [7.65, 5.238, 17.389], [7.13, 4.013, 22.053], [2.18, 9.822, 15.862], [8.765, 2.414, 19.35], [7.379, 0.554, 16.226], [7.127, 7.511, 22.06], [3.353, 4.013, 23.454], [9.899, 5.761, 23.814], [8.603, 4.011, 23.442], [2.048, 2.017, 16.173], [9.735, 1.887, 14.859], [4.65, 5.764, 23.829], [6.52, 3.8, 18.326], [2.207, 5.764, 23.874], [4.979, 3.931, 19.637], [5.582, 9.331, 20.087], [8.215, 3.341, 16.652], [4.652, 9.266, 23.824], [6.013, 5.761, 22.351], [2.859, 10.476, 12.047], [8.033, 3.748, 13.716], [1.065, 6.089, 16.278], [2.952, 10.44, 18.558], [5.962, 4.203, 12.336], [7.716, 8.348, 15.098], [1.802, 7.299, 17.736], [3.37, 4.431, 12.89], [7.575, 1.036, 13.77], [4.464, 0.454, 16.001], [6.022, 7.352, 15.159], [2.603, 3.516, 14.517], [7.505, 6.212, 12.817], [5.848, 5.79, 20.157], [1.472, 9.256, 17.65], [4.374, 3.236, 15.606], [9.975, 9.807, 15.733], [9.678, 7.713, 13.325], [2.991, 8.402, 13.903], [0.858, 4.326, 15.027]]}, "structure_after_r2SCAN": {"cell_angstrom": [10.5, 10.5, 29.0], "elements": "Si Si O O Si O Si O Si Si O O O O O O Si O O Si O O Si O O O O O Si O O O O Si O O Si Si O O Si O Si Si O O Si Si O O O O O O Si O O O O O O O Si O O Si O Si Si O O Si O O O Hf Hf O Hf Hf O Hf Hf O O O O O O Hf O O O O O O O O O Hf Hf O O O Hf Hf O O O Hf O O O O Hf O Hf O O Hf Hf O Hf Hf Hf Hf O O O O O Hf O Hf O O O O O Hf O O O Hf O O Zr O O O O O Sr Sr Zr Zr O O Zr O O Sr Sr O", "tags": "10101111000111100010000110110000000110011110001110101001110001100001000111221222111212212211122122212112111212222121112212112121112222112121112211111111111111111111", "positions_angstrom": [[9.71, 4.788, 10.986], [3.743, 7.962, 6.161], [9.939, 4.975, 12.612], [6.683, 7.696, 8.056], [7.325, 4.59, 12.318], [1.229, 7.847, 9.481], [4.309, 0.633, 12.101], [2.734, 5.65, 9.24], [7.82, 4.75, 7.214], [2.595, 2.684, 7.491], [5.491, 1.182, 6.328], [1.69, 1.752, 13.213], [3.102, 5.34, 15.4], [4.841, 0.018, 13.458], [6.994, 9.672, 9.507], [7.615, 5.301, 8.733], [2.109, 6.927, 8.471], [10.08, 1.79, 8.327], [6.112, 6.769, 10.487], [6.416, 6.373, 8.941], [4.412, 10.348, 8.29], [3.906, 3.559, 7.81], [4.159, 0.345, 6.753], [7.251, 8.66, 11.942], [5.189, 7.392, 13.051], [9.396, 4.462, 7.051], [4.257, 2.247, 12.286], [5.201, 0.298, 10.828], [6.806, 7.455, 6.445], [1.114, 6.364, 7.339], [6.284, 1.548, 8.824], [2.072, 2.208, 8.927], [2.573, 7.153, 5.309], [4.028, 4.717, 8.931], [5.128, 5.672, 8.278], [0.107, 3.66, 10.187], [10.088, 7.711, 9.52], [6.64, 1.864, 7.259], [7.368, 5.939, 6.189], [1.1, 7.183, 14.606], [1.398, 0.615, 12.055], [8.121, 4.29, 10.946], [8.002, 9.63, 10.81], [9.496, 8.738, 6.517], [3.752, 9.564, 5.861], [1.523, 3.654, 6.817], [4.345, 3.802, 11.837], [0.557, 2.229, 9.558], [4.357, 3.928, 10.257], [0.493, 5.216, 5.121], [4.403, 8.429, 15.674], [6.892, 3.44, 6.982], [8.318, 0.497, 11.475], [9.544, 8.254, 8.078], [1.056, 6.641, 5.747], [9.842, 6.205, 10.116], [9.37, 8.719, 10.561], [0.62, 1.137, 10.757], [3.296, 7.754, 7.726], [2.926, 1.389, 6.6], [8.011, 1.134, 6.861], [0.719, 9.974, 12.98], [4.393, 4.592, 16.09], [10.473, 7.84, 5.564], [5.292, 7.533, 5.829], [9.605, 1.288, 6.833], [10.063, 10.273, 6.451], [5.692, 0.142, 9.327], [0.107, 3.94, 6.113], [7.954, 8.522, 5.974], [10.096, 2.412, 5.725], [6.41, 7.285, 12.006], [3.464, 2.423, 19.086], [8.181, 0.074, 18.235], [1.919, 3.967, 21.63], [8.638, 0.466, 23.012], [7.36, 1.897, 17.52], [4.637, 7.472, 21.437], [3.392, 0.468, 23.022], [6.053, 2.218, 21.912], [0.831, 3.834, 17.677], [8.329, 9.428, 16.421], [9.467, 3.874, 14.557], [9.889, 3.97, 21.426], [0.405, 0.618, 17.574], [9.888, 0.469, 21.43], [4.688, 2.222, 23.388], [5.518, 1.05, 17.644], [4.638, 0.472, 21.434], [0.805, 5.718, 21.912], [6.764, 7.2, 17.229], [8.257, 8.046, 19.391], [0.702, 2.145, 19.739], [9.887, 7.469, 21.427], [1.918, 7.47, 21.632], [9.899, 8.53, 17.388], [9.936, 2.221, 23.386], [7.496, 9.219, 23.436], [7.495, 5.714, 23.441], [4.581, 0.596, 19.288], [6.053, 9.218, 21.914], [4.044, 4.612, 17.653], [8.936, 5.511, 18.46], [2.245, 2.218, 23.447], [10.085, 7.389, 19.175], [9.778, 0.566, 19.292], [5.813, 5.332, 15.694], [2.246, 9.219, 23.446], [0.499, 9.243, 19.668], [3.39, 7.468, 23.024], [7.167, 0.468, 21.62], [4.638, 3.976, 21.436], [1.918, 0.468, 21.634], [9.312, 5.707, 15.63], [0.805, 2.218, 21.916], [5.93, 2.163, 19.852], [6.448, 7.562, 19.179], [0.574, 5.709, 19.857], [9.937, 9.214, 23.386], [8.642, 7.465, 23.013], [10.106, 4.01, 19.254], [7.494, 2.216, 23.435], [1.85, 2.119, 17.906], [0.636, 0.597, 14.801], [0.804, 9.218, 21.915], [7.704, 5.197, 16.919], [7.168, 3.968, 21.622], [1.964, 9.715, 15.615], [8.809, 2.407, 18.962], [7.372, 0.653, 15.898], [7.164, 7.466, 21.628], [3.39, 3.968, 23.023], [9.936, 5.716, 23.383], [8.641, 3.966, 23.011], [2.06, 1.908, 15.862], [9.737, 1.945, 14.415], [4.687, 5.719, 23.398], [6.544, 3.815, 17.909], [2.244, 5.719, 23.443], [5.011, 3.896, 19.254], [5.632, 9.307, 19.673], [8.337, 3.37, 16.248], [4.689, 9.221, 23.392], [6.05, 5.716, 21.919], [2.858, 10.5, 11.675], [7.794, 3.639, 13.49], [1.085, 5.953, 16.006], [2.948, 10.484, 18.2], [5.756, 4.385, 12.251], [7.479, 8.342, 14.932], [1.388, 7.164, 17.687], [3.138, 4.468, 12.637], [7.495, 1.104, 13.542], [4.287, 0.415, 15.771], [5.806, 7.349, 15.122], [2.587, 3.382, 14.256], [7.45, 6.198, 12.702], [5.905, 5.713, 19.784], [1.465, 9.208, 17.457], [4.359, 3.153, 15.316], [9.651, 9.807, 15.065], [9.521, 7.713, 13.494], [2.905, 8.403, 13.624], [0.91, 4.206, 14.838]]}, "run_times": ["melt and quench of 2 cells with the learned potential PET-MAD, 64 runs (164 atoms): 3,184 to 4,962 s each on 4 vCPUs (AMD EPYC, Intel Xeon).", "r²SCAN relaxation, 128 runs (164 atoms): 120 to 1,260 s each on 16 vCPUs (AMD EPYC, Intel Xeon).", "HSE06 single point, 4 runs (164 atoms): 461 to 1,024 s each on 16 vCPUs (AMD EPYC, Intel Xeon)."]}